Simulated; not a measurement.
{"formula": "Ti2Zn", "space_group": "I4/mmm", "property": "relaxed structure and formation energy", "method": {"name": "r²SCAN", "program": "dft", "known_error": "On alloys and other crystals with few anions or none in our tests, it missed measured formation enthalpies by 0.05 eV per atom and volumes by 1.5% on average."}, "notes": ["A learned potential took the relaxation's first steps, and DFT finished it. No distortion of lower symmetry was looked for, except any that an order of spins or orbitals brings, so the crystal may be unstable against one.", "The hull is built from a list of measured and predicted phases of these elements, in the same method. Most of those were relaxed by a learned potential and then loosely by DFT, which in a few left the potential's cell as it was.", "In our tests the cohesive energies of 22 transition metals missed by 0.4 eV per atom on average, and a compound carries its elements' errors in proportion.", "The states at the Fermi level are averaged over about 0.1 eV.", "The formation energy is relative to ω-Ti (lower in r²SCAN than its usual form) and hcp Zn.", "Our list of phases has no other structure of this formula, so none was compared."], "structure": {"cell": {"a": 3.023, "c": 10.553}, "sites": [["Ti", "4e", 0, 0, 0.3364], ["Zn", "2a", 0, 0, 0]], "relaxed_in": "r²SCAN", "before_relaxation": {"source": "a calculated one from the Materials Project", "space_group": "I4/mmm", "cell": {"a": 3.021, "c": 10.584}, "sites": [["Ti", "4e", 0, 0, 0.3363], ["Zn", "2a", 0, 0, 0]]}}, "values": {"formation_energy_eV_per_atom": -0.18, "energy_above_hull_meV_per_atom": 0, "cohesive_energy_eV_per_atom": 3.79, "band_gap_eV": 0.0, "states_at_fermi_level_per_eV_per_atom": 0.9, "unenhanced_sommerfeld_coefficient_mJ_per_K2_per_mol_of_atoms": 2.12, "density_g_per_cm3": 5.55, "volume_Å3_per_atom": 16.08, "magnetic_order": "none", "dimensions_of_bonding": 3, "is_polar": false, "nearest_neighbours_Å": {"Ti–Zn": 2.75}, "neighbours": {"Ti": "4 Zn at 2.75 Å and 9 Ti (4 at 2.81, 4 at 3.02 and 1 at 3.45 Å)", "Zn": "8 Ti at 2.75 Å and 4 Zn at 3.02 Å [cuboctahedron]"}, "lowest_mixture_of_other_formulas": [{"formula": "Ti3Zn2", "space_group": "I4/mmm", "share_of_atoms": 0.833, "formation_energy_eV_per_atom": -0.211, "structure_is_from": "OQMD"}, {"formula": "Ti", "share_of_atoms": 0.167}], "energy_above_that_mixture_meV_per_atom": -5}, "notes_on_the_results": {"notes": ["The relaxed crystal is itself among the listed phases, one from the Materials Project, and the Materials Project or the COD lists a sample in its space group.", "No lower state came from starting with parallel or opposed spins."]}, "run_times": {"relaxation_and_ground_state": ["r²SCAN single point, 11 runs: from 2 s (3 atoms, 800 k-points, light settings) to 38 s (6 atoms, 400 k-points, spin-polarised, light settings) on 4 vCPUs, summing to 3.1 min.", "r²SCAN relaxation (3 atoms, 800 k-points, 7 steps): 21 s on 4 vCPUs (Intel Xeon 6975P-C).", "r²SCAN relaxation (3 atoms, 4,608 k-points, 6 steps): 50 s on 16 vCPUs (Intel Xeon).", "r²SCAN single point with band energies (3 atoms, 972 k-points, bands at 351 k-points): 11 s on 4 vCPUs (Intel Xeon Platinum 8259CL).", "Together these used 28 vCPU-minutes."]}}